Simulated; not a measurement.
{"reaction": "Ir(thd)(cod) → Ir(thd) + cod", "what": "Loss of cod from (1,5-cyclooctadiene)(2,2,6,6-tetramethyl-3,5-heptanedionato)iridium as a neutral molecule, in the gas", "ligands": {"thd": "2,2,6,6-tetramethyl-3,5-heptanedionato", "cod": "1,5-cyclooctadiene"}, "about": "Each species is calculated as one uncharged molecule in vacuum, in its lowest form found, whatever its form in a real solid, liquid or vapour. Molecules are chosen to fill series, and some have never been made.", "series": ["Loss of cod from Ir(cod)Z as a neutral molecule, in the gas"], "method": {"program": "The DFT code, in Gaussian basis sets, with all electrons and scalar relativity (X2C).", "structures": "Shapes, conformers and spins were searched with the learned potential OrbMol-v2. The lowest few of each spin were then relaxed in PBE0-D3(BJ), which also gave the harmonic vibrations. That used x2c-TZVPPall on C and H, and the energies' basis on other atoms.", "energies": "Single points on those structures, each with a search for lower electronic states, in x2c-TZVPPall (quadruple zeta from K on) with added diffuse functions, and with no counterpoise correction. Open shells are unrestricted, and so is a singlet where that lowers it. Each species has the spin that is lowest in ωB97M-V, which is the main method. ωB97M(2) is a double hybrid. Its second-order term can fail badly for a partly filled d shell, above all in the first row.", "thermal_terms": "An ideal gas at 1 bar, of rigid rotors with PBE0-D3(BJ)'s unscaled harmonic vibrations. The entropy of modes under about 100 cm⁻¹ is damped by Grimme's formula. Only one conformer counts, so entropies and free energies of floppy molecules are rough. All the methods share these terms, and the spin–orbit shift.", "charges_and_bond_orders": "Intrinsic charges and spin populations come from the DFT code's own form of intrinsic atomic orbitals, and bond orders are Wiberg–Mayer indices in similar orbitals.", "spin_orbit_coupling": "Its shift is that of self-consistent two-component PBE0, in a triple-zeta basis with spin–orbit core potentials on heavy atoms. A light degenerate radical has its first-order lowering instead, and a free F, Cl or Br atom has its hydride's shift plus that lowering (an atom's from the DFT code's built-in PBE atom)."}, "check_against_measurements": "This reaction counts as unchecked, as the check had too few cases like it. On 25 measured binding enthalpies of neutral ligands (mostly CO on transition metals, and amines and ethers on group 13), ωB97M-V is off by a mean of 13 kJ/mol (12%), and misses the marks that were set beforehand.", "check_of_the_search": "Of 139 random reactions that were searched again, with 2.5 times the effort and other random starts, 0 of 263 species and 2 of 32 saddles came out over 4 kJ/mol lower. The largest fall in a barrier was 41 kJ/mol (13%). The reaction enthalpies moved by a mean of 0.1 kJ/mol (0.04%). That leaves out 1 whose repeat hadn't ended.", "products_less_reactants": {"enthalpy_at_298_K_kJ_per_mol": {"ωB97M-V": 481.1, "PBE0-D3(BJ)": 493.9, "r²SCAN-D4": 496.2, "ωB97M(2)": 516.5}, "agreement": "The 4 values agree on its sign. They span 35 kJ/mol, or 7% of ωB97M-V's.", "its_parts_kJ_per_mol": {"ωB97M-V electronic energy": 498.1, "spin–orbit shift": -11.6, "PBE0-D3(BJ) zero-point energy": -7.6, "heating to 298 K": 2.1}, "PBE0-D3(BJ)_entropy_at_298_K_J_per_mol_K": 217, "ωB97M-V_Gibbs_energy_at_1_bar_kJ_per_mol": {"298 K": 416, "500 K": 371, "700 K": 326}, "D3(BJ)_dispersion's_part_of_PBE0's_value_kJ_per_mol": 27.2}, "the_broken_bond_in_PBE0-D3(BJ)": {"ligand": "cod", "binds": "by 4 of its 4 possible donor atoms", "distances_Å": {"Ir–C": [2.08, 2.08, 2.092, 2.093]}, "sum_of_those_bonds'_orders": 2.37, "ligand's_intrinsic_charge_e": -0.27, "ligand's_Bader_charge_e": -0.18, "electronic_energy_to_part_the_unrelaxed_fragments_kJ_per_mol": 678, "their_relaxation_afterwards_kJ_per_mol": {"the rest": -43, "the ligand": -123}}, "ceilings_on_the_rate": {"method": "A rough ceiling, as no path was searched: the equilibrium constant, times the rate at which the two products would rejoin if every collision of hard spheres 5 Å across did so, and at most kT/h. A barrier to rejoining, a change of spin or the need to line up makes the real rate lower, perhaps by powers of ten. It's the forward rate alone, in the high-pressure limit, so a small molecule at a reactor's pressure can be far slower, and a surface far faster. The rates aren't checked against measurements, and an error of 10 kJ/mol changes one 8-fold at 300 °C. The methods share their entropies, whose error can be tenfold too, and isn't in the spread.", "200 °C": {"log10_of_the_rate_per_s": {"ωB97M-V": -32.0, "PBE0-D3(BJ)": -33.4, "r²SCAN-D4": -33.7, "ωB97M(2)": -35.9}, "spread_across_methods_in_powers_of_ten": 3.9, "in_ωB97M-V": {"set_by": "the products' parting", "ΔH_kJ_per_mol": 479, "log10_of_the_prefactor_of_exp(−ΔH/RT)_per_s": 20.9}}, "300 °C": {"log10_of_the_rate_per_s": {"ωB97M-V": -22.7, "PBE0-D3(BJ)": -23.9, "r²SCAN-D4": -24.1, "ωB97M(2)": -25.9}, "spread_across_methods_in_powers_of_ten": 3.2, "in_ωB97M-V": {"set_by": "the products' parting", "ΔH_kJ_per_mol": 478, "log10_of_the_prefactor_of_exp(−ΔH/RT)_per_s": 20.9}}, "400 °C": {"log10_of_the_rate_per_s": {"ωB97M-V": -16.2, "PBE0-D3(BJ)": -17.2, "r²SCAN-D4": -17.4, "ωB97M(2)": -19.0}, "spread_across_methods_in_powers_of_ten": 2.7, "in_ωB97M-V": {"set_by": "the products' parting", "ΔH_kJ_per_mol": 477, "log10_of_the_prefactor_of_exp(−ΔH/RT)_per_s": 20.8}}}, "species": [{"species": "Ir(thd)(cod)", "name": "(1,5-cyclooctadiene)(2,2,6,6-tetramethyl-3,5-heptanedionato)iridium", "formula": "C19H31IrO2", "spin": "singlet", "spins_tried": ["singlet", "triplet"], "starts_relaxed": {"by the learned potential": 62, "by DFT, until clearly higher": 4}, "in_PBE0-D3(BJ)": {"bonds_to_the_centre": [{"ligand": "thd", "count": 1, "binds": "by 2 of its 2 possible donor atoms", "distances_Å": {"Ir–O": [2.031, 2.031]}, "sum_of_those_bonds'_orders": 0.74, "ligand's_intrinsic_charge_e": -0.47}, {"ligand": "cod", "count": 1, "binds": "by 4 of its 4 possible donor atoms", "distances_Å": {"Ir–C": [2.08, 2.08, 2.092, 2.093]}, "sum_of_those_bonds'_orders": 2.37, "ligand's_intrinsic_charge_e": -0.27}], "angles_degrees": {"O–Ir–O": [90], "O–Ir–cod": [135]}, "centre's_charge_e": {"intrinsic": 0.74, "Bader": 0.79}, "dipole_moment_D": 1.79, "highest_filled_level_eV": -5.59, "orbital_gap_eV": 4.32, "zero_point_energy_kJ_per_mol": 1225.9, "entropy_at_298_K_J_per_mol_K": 659, "strongest_harmonic_infrared_bands_[cm⁻¹,km/mol]": [[1460, 127], [1574, 493], [1618, 536], [3048, 150], [3122, 230]], "atoms_Å": "Ir 0.000 0.000 0.000; C -3.794 -1.285 -2.506; C -3.988 -0.013 -1.674; C -3.775 1.216 -2.563; C -5.405 0.010 -1.118; C -2.903 0.004 -0.600; O -1.724 -0.022 -1.073; C -3.232 0.046 0.756; C -2.335 0.071 1.824; C -2.830 0.111 3.268; C -4.347 0.123 3.398; C -2.259 1.376 3.917; C -2.273 -1.124 3.981; O -1.068 0.063 1.726; H -2.791 -1.319 -2.930; H -4.520 -1.307 -3.321; H -3.941 -2.178 -1.895; H -4.501 1.212 -3.379; H -3.908 2.139 -1.994; H -2.772 1.215 -2.989; H -5.610 -0.860 -0.491; H -5.599 0.913 -0.534; H -6.115 -0.006 -1.946; H -4.279 0.060 1.000; H -4.790 0.999 2.921; H -4.616 0.152 4.456; H -4.800 -0.773 2.967; H -2.548 1.413 4.970; H -2.642 2.274 3.427; H -1.172 1.386 3.852; H -2.665 -2.043 3.538; H -2.562 -1.105 5.034; H -1.186 -1.149 3.918; C 2.725 1.342 0.033; C 2.083 1.679 -1.315; C 0.992 0.706 -1.686; C 1.112 -0.702 -1.628; C 2.391 -1.414 -1.230; C 2.405 -1.743 0.266; C 1.618 -0.743 1.075; C 1.736 0.662 0.962; H 3.599 0.703 -0.103; H 3.093 2.256 0.503; H 2.841 1.737 -2.107; H 1.628 2.671 -1.256; H 0.255 1.103 -2.381; H 0.450 -1.269 -2.279; H 2.489 -2.335 -1.808; H 3.252 -0.799 -1.499; H 3.434 -1.825 0.639; H 1.945 -2.722 0.420; H 1.255 -1.125 2.028; H 1.448 1.242 1.836"}}, {"species": "Ir(thd)", "name": "(2,2,6,6-tetramethyl-3,5-heptanedionato)iridium", "formula": "C11H19IrO2", "spin": "singlet", "spins_tried": ["singlet", "triplet", "quintet"], "starts_relaxed": {"by the learned potential": 50, "by DFT, until clearly higher": 4}, "in_PBE0-D3(BJ)": {"bonds_to_the_centre": [{"ligand": "thd", "count": 1, "binds": "by 2 of its 2 possible donor atoms", "distances_Å": {"Ir–O": [1.884, 1.885]}, "sum_of_those_bonds'_orders": 1.48, "ligand's_intrinsic_charge_e": -0.31}], "angles_degrees": {"O–Ir–O": [102]}, "centre's_charge_e": {"intrinsic": 0.31, "Bader": 0.52}, "dipole_moment_D": 2.32, "highest_filled_level_eV": -5.3, "orbital_gap_eV": 3.8, "zero_point_energy_kJ_per_mol": 743.5, "entropy_at_298_K_J_per_mol_K": 527, "strongest_harmonic_infrared_bands_[cm⁻¹,km/mol]": [[1388, 60], [1521, 76], [1562, 359], [3049, 139], [3125, 197]], "atoms_Å": "Ir 0.000 0.000 0.000; C 1.562 -5.059 -0.032; C 1.817 -3.670 -0.602; C 1.654 -3.717 -2.125; C 3.245 -3.239 -0.252; C 0.860 -2.618 -0.058; O 1.078 -1.447 -0.543; C -0.139 -2.920 0.870; C -1.083 -2.074 1.456; C -2.112 -2.570 2.464; C -2.000 -4.062 2.745; C -1.907 -1.798 3.771; C -3.506 -2.270 1.903; O -1.184 -0.815 1.218; H 0.562 -5.421 -0.275; H 1.689 -5.083 1.052; H 2.281 -5.757 -0.464; H 1.851 -2.741 -2.569; H 0.642 -4.020 -2.400; H 2.354 -4.440 -2.549; H 3.386 -3.196 0.830; H 3.468 -2.256 -0.664; H 3.958 -3.958 -0.661; H -0.190 -3.951 1.175; H -2.765 -4.346 3.470; H -1.029 -4.325 3.169; H -2.160 -4.659 1.845; H -0.919 -1.994 4.190; H -2.656 -2.107 4.503; H -2.002 -0.724 3.609; H -3.675 -2.808 0.968; H -3.628 -1.204 1.711; H -4.268 -2.583 2.620"}}, {"species": "cod", "name": "1,5-cyclooctadiene", "formula": "C8H12", "smiles": "C1=C\\CC/C=C\\CC/1", "spin": "singlet"}], "run_times": ["search over shapes, conformers and spins, with the learned potential OrbMol-v2, 3 runs (20 to 53 atoms): 30 to 1,258 s each on 4 vCPUs (AMD EPYC).", "PBE0-D3(BJ) relaxations and vibrations, in the DFT code (53 atoms): 1,210 s on 32 vCPUs (AMD EPYC).", "single points in four functionals, with PBE0's charges and bond orders, in the DFT code (53 atoms): 616 s on 32 vCPUs (AMD EPYC).", "PBE0-D3(BJ) relaxations and vibrations, in the DFT code (33 atoms): 1,377 s on 16 vCPUs (AMD EPYC).", "single points in four functionals, with PBE0's charges and bond orders, in the DFT code (33 atoms): 1,115 s on 16 vCPUs (AMD EPYC).", "PBE0-D3(BJ) relaxations and vibrations, in the DFT code (20 atoms): 44 s on 8 vCPUs (AMD EPYC).", "single points in four functionals, with PBE0's charges and bond orders, in the DFT code (20 atoms): 51 s on 8 vCPUs (AMD EPYC).", "PBE0 single points without and with spin–orbit coupling, in the DFT code, 2 runs (33 to 53 atoms): 80 to 111 s each on 16 vCPUs (AMD EPYC).", "PBE0 single points without and with spin–orbit coupling, in the DFT code (20 atoms): 7 s on 8 vCPUs (AMD EPYC).", "PBE0-D3(BJ) single points of the two unrelaxed fragments, in the DFT code (33 atoms): 181 s on 16 vCPUs (AMD EPYC)."]}